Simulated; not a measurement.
{"reaction": "Al(GeH3)Cl2 → AlCl2 + GeH3", "what": "Loss of GeH3 from dichloro(germyl)aluminium as a radical, in the gas", "ligands": {"GeH3": "germyl"}, "about": "Each species is calculated as one uncharged molecule in vacuum, in its lowest form found, whatever its form in a real solid, liquid or vapour. Molecules are chosen to fill series, and some have never been made.", "series": ["Loss of GeH3 from M(GeH3)Cl2 as a radical, in the gas", "Loss of X from AlCl2X as a radical, in the gas"], "method": {"program": "The DFT code, in Gaussian basis sets, with all electrons and scalar relativity (X2C).", "structures": "Shapes, conformers and spins were searched with the learned potential OrbMol-v2. The lowest few of each spin were then relaxed in PBE0-D3(BJ), which also gave the harmonic vibrations. That used x2c-TZVPPall on C and H, and the energies' basis on other atoms.", "energies": "Single points on those structures, each with a search for lower electronic states, in x2c-TZVPPall (quadruple zeta from K on) with added diffuse functions, and with no counterpoise correction. Open shells are unrestricted, and so is a singlet where that lowers it. Each species has the spin that is lowest in ωB97M-V, which is the main method. ωB97M(2) is a double hybrid.", "CCSD(T)": "On restricted Hartree–Fock orbitals, in x2c-TZVPPall, plus MP2's change on going to x2c-QZVPPall with added diffuse functions. Hf to Hg instead have cc-pwCVTZ-PP and cc-pwCVQZ-PP, with core potentials. The valence is correlated, with any shells just under it, and the rest is frozen. It isn't extrapolated to a complete basis.", "thermal_terms": "An ideal gas at 1 bar, of rigid rotors with PBE0-D3(BJ)'s unscaled harmonic vibrations. The entropy of modes under about 100 cm⁻¹ is damped by Grimme's formula. Only one conformer counts, so entropies and free energies of floppy molecules are rough. All the methods share these terms, and the spin–orbit shift.", "charges_and_bond_orders": "Intrinsic charges and spin populations come from the DFT code's own form of intrinsic atomic orbitals, and bond orders are Wiberg–Mayer indices in similar orbitals.", "spin_orbit_coupling": "Only degenerate radicals' first-order lowering is counted, from their PBE0 orbitals, or for a free atom from the DFT code's built-in PBE atom."}, "check_against_measurements": "This reaction counts as unchecked, as the check had too few cases like it. On 36 measured main-group bond enthalpies (nearly all to H, halogens or alkyls, and none of them to Ga or In), ωB97M-V is off by a mean of 10 kJ/mol (3.1%), and passes the marks that were set beforehand.", "check_of_the_search": "Of 139 random reactions that were searched again, with 2.5 times the effort and other random starts, 0 of 263 species and 2 of 32 saddles came out over 4 kJ/mol lower. The largest fall in a barrier was 41 kJ/mol (13%). The reaction enthalpies moved by a mean of 0.1 kJ/mol (0.04%). That leaves out 1 whose repeat hadn't ended.", "products_less_reactants": {"enthalpy_at_298_K_kJ_per_mol": {"ωB97M-V": 287.8, "PBE0-D3(BJ)": 279.1, "r²SCAN-D4": 269.3, "ωB97M(2)": 288.7, "CCSD(T)": 290.8}, "agreement": "The 5 values agree on its sign. They span 21 kJ/mol, or 7% of ωB97M-V's.", "its_parts_kJ_per_mol": {"ωB97M-V electronic energy": 296.3, "spin–orbit shift": 0.0, "PBE0-D3(BJ) zero-point energy": -9.7, "heating to 298 K": 1.3}, "PBE0-D3(BJ)_entropy_at_298_K_J_per_mol_K": 149, "ωB97M-V_Gibbs_energy_at_1_bar_kJ_per_mol": {"298 K": 243, "500 K": 212, "700 K": 181}, "D3(BJ)_dispersion's_part_of_PBE0's_value_kJ_per_mol": 6.3}, "the_broken_bond_in_PBE0-D3(BJ)": {"ligand": "GeH3", "distances_Å": {"Al–Ge": 2.444}, "bond_order": 0.93, "relaxed_force_constant_N_per_m": 136, "ligand's_intrinsic_charge_e": -0.12, "ligand's_Bader_charge_e": -0.55, "electronic_energy_to_part_the_unrelaxed_fragments_kJ_per_mol": 288, "their_relaxation_afterwards_kJ_per_mol": {"the rest": 0, "the ligand": -2}}, "ceilings_on_the_rate": {"method": "A rough ceiling, as no path was searched: the equilibrium constant, times the rate at which the two products would rejoin if every collision of hard spheres 5 Å across did so, and at most kT/h. A barrier to rejoining, a change of spin or the need to line up makes the real rate lower, perhaps by powers of ten. It's the forward rate alone, in the high-pressure limit, so a small molecule at a reactor's pressure can be far slower, and a surface far faster. The rates aren't checked against measurements, and an error of 10 kJ/mol changes one 8-fold at 300 °C. The methods share their entropies, whose error can be tenfold too, and isn't in the spread.", "200 °C": {"log10_of_the_rate_per_s": {"ωB97M-V": -14.1, "PBE0-D3(BJ)": -13.1, "r²SCAN-D4": -12.0, "ωB97M(2)": -14.2, "CCSD(T)": -14.4}, "spread_across_methods_in_powers_of_ten": 2.4, "in_ωB97M-V": {"set_by": "the products' parting", "ΔH_kJ_per_mol": 286, "log10_of_the_prefactor_of_exp(−ΔH/RT)_per_s": 17.5}}, "300 °C": {"log10_of_the_rate_per_s": {"ωB97M-V": -8.5, "PBE0-D3(BJ)": -7.7, "r²SCAN-D4": -6.9, "ωB97M(2)": -8.6, "CCSD(T)": -8.8}, "spread_across_methods_in_powers_of_ten": 2.0, "in_ωB97M-V": {"set_by": "the products' parting", "ΔH_kJ_per_mol": 285, "log10_of_the_prefactor_of_exp(−ΔH/RT)_per_s": 17.4}}, "400 °C": {"log10_of_the_rate_per_s": {"ωB97M-V": -4.7, "PBE0-D3(BJ)": -4.0, "r²SCAN-D4": -3.2, "ωB97M(2)": -4.7, "CCSD(T)": -4.9}, "spread_across_methods_in_powers_of_ten": 1.7, "in_ωB97M-V": {"set_by": "the products' parting", "ΔH_kJ_per_mol": 283, "log10_of_the_prefactor_of_exp(−ΔH/RT)_per_s": 17.3}}}, "species": [{"species": "Al(GeH3)Cl2", "name": "dichloro(germyl)aluminium", "formula": "H3AlCl2Ge", "spin": "singlet", "starts_relaxed": {"by the learned potential": 24, "by DFT, until clearly higher": 3}, "in_PBE0-D3(BJ)": {"bonds_to_the_centre": [{"ligand": "GeH3", "count": 1, "distances_Å": {"Al–Ge": 2.444}, "bond_order": 0.93, "relaxed_force_constant_N_per_m": 136, "ligand's_intrinsic_charge_e": -0.12}, {"ligand": "Cl", "count": 2, "distances_Å": {"Al–Cl": 2.09}, "bond_order": 0.96, "relaxed_force_constant_N_per_m": 256, "ligand's_intrinsic_charge_e": -0.36}], "angles_degrees": {"Cl–Al–Cl": [117], "Cl–Al–Ge": [121, 122]}, "centre's_charge_e": {"intrinsic": 0.83, "Bader": 2.18}, "dipole_moment_D": 1.46, "highest_filled_level_eV": -8.28, "orbital_gap_eV": 6.49, "zero_point_energy_kJ_per_mol": 69.4, "entropy_at_298_K_J_per_mol_K": 370, "strongest_harmonic_infrared_bands_[cm⁻¹,km/mol]": [[524, 123], [590, 138], [780, 192], [2135, 67], [2151, 181]], "atoms_Å": "Al 0.000 0.000 0.000; Ge 0.939 -0.875 -2.080; H -0.155 -1.483 -2.956; H 1.594 0.261 -2.867; H 2.000 -1.939 -1.805; Cl -1.855 0.962 0.028; Cl 1.018 -0.156 1.818"}}, {"species": "AlCl2", "name": "aluminium dichloride", "formula": "AlCl2", "spin": "doublet", "⟨S²⟩_in_ωB97M-V": 0.751, "starts_relaxed": {"by the learned potential": 8, "by DFT, until clearly higher": 3}, "in_PBE0-D3(BJ)": {"bonds_to_the_centre": [{"ligand": "Cl", "count": 2, "distances_Å": {"Al–Cl": 2.101}, "bond_order": 1.0, "relaxed_force_constant_N_per_m": 241, "ligand's_intrinsic_charge_e": -0.36}], "angles_degrees": {"Cl–Al–Cl": [119]}, "centre's_charge_e": {"intrinsic": 0.72, "Bader": 1.63}, "centre's_intrinsic_spin_population": 0.83, "dipole_moment_D": 1.49, "highest_filled_level_eV": -6.72, "orbital_gap_eV": 3.38, "zero_point_energy_kJ_per_mol": 7.0, "entropy_at_298_K_J_per_mol_K": 290, "strongest_harmonic_infrared_bands_[cm⁻¹,km/mol]": [[144, 7], [456, 46], [571, 169]], "atoms_Å": "Al 0.000 0.000 0.000; Cl 0.997 0.455 -1.792; Cl 0.917 -1.303 1.369"}}, {"species": "GeH3", "name": "germyl radical", "formula": "H3Ge", "smiles": "[GeH3]", "spin": "doublet", "⟨S²⟩_in_ωB97M-V": 0.751}], "run_times": ["search over shapes, conformers and spins, with the learned potential OrbMol-v2, 3 runs (3 to 7 atoms): 9 to 24 s each on 4 vCPUs (AMD EPYC).", "PBE0-D3(BJ) relaxations and vibrations, in the DFT code, 3 runs (3 to 7 atoms): 31 to 283 s each on 4 vCPUs (AMD EPYC).", "single points in four functionals, with PBE0's charges and bond orders, in the DFT code, 3 runs (3 to 7 atoms): 10 to 68 s each on 4 vCPUs (AMD EPYC).", "CCSD(T) in a triple-zeta basis, and MP2 in a quadruple-zeta one, in the DFT code (7 atoms): 31 s on 8 vCPUs (AMD EPYC).", "CCSD(T) in a triple-zeta basis, and MP2 in a quadruple-zeta one, in the DFT code, 2 runs (3 to 4 atoms): 8 to 16 s each on 4 vCPUs (AMD EPYC).", "PBE0-D3(BJ) single points of the two unrelaxed fragments, in the DFT code (3 atoms): 6 s on 4 vCPUs (AMD EPYC)."]}